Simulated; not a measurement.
{"formula": "HgSn2Br6", "space_group": "C2/m", "property": "relaxed structure and formation energy", "method": {"name": "r²SCAN+rVV10", "program": "our DFT code", "known_error": "On crystals of molecules or chains in our tests, it missed measured formation enthalpies by 0.07 eV per atom and volumes by 3% on average. Its competing phases and elements may have used any of our builds. Put on one zero, their energies agreed within 0.13 meV per atom in nine of ten, but about one magnetic run in fifty ended in another state."}, "notes": ["The values with spin–orbit coupling rest on a further run, with no atom moved. All the others leave it out. In our tests on six compounds, our DFT code and VASP differed by 0.01 eV per atom on average in the coupling's effect on the formation energy.", "The hull is built from a list of measured and predicted phases of these elements, in the same method. Most of those were relaxed by a learned potential and then loosely by DFT, which in a few left the potential's cell as it was.", "A label such as Br1 counts that element's sites, in the structure's order.", "Our list of phases has no other structure of this formula, so none was compared.", "The gap of a halide in r²SCAN+rVV10 is typically 25 to 35% too narrow, by our tests."], "caution": "Some of these results are doubtful; see the notes after them.", "values": {"formation_energy_eV_per_atom": -0.721, "energy_above_hull_meV_per_atom": 15, "cohesive_energy_eV_per_atom": 2.56, "band_gap_eV": 2.04, "gap_is_direct": false, "least_direct_gap_eV": 2.31, "density_g_per_cm3": 5.54, "volume_Å3_per_atom": 30.55, "magnetic_order": "none", "formation_energy_with_spin_orbit_eV_per_atom": -0.71, "band_gap_with_spin_orbit_eV": 2.03, "least_direct_gap_with_spin_orbit_eV": 2.29, "dimensions_of_bonding": 1, "is_polar": false, "nearest_neighbours_Å": {"Hg–Br": 2.68, "Sn–Br": 2.78}, "neighbours": {"Hg": "6 Br (2 at 2.68 and 4 at 2.92 Å) [HgBr₆ octahedron, angles 87 to 93°]", "Sn": "6 Br (3 at 2.78 to 2.84 and 3 at 3.20 to 3.41 Å) [2 more Br at 3.77 Å]", "Br1": "1 Hg at 2.68 Å and 2 Sn at 3.20 Å", "Br2": "3 Sn (2 at 2.84 and 1 at 3.41 Å, the nearest two 97° apart)", "Br3": "1 Sn at 2.78 Å and 2 Hg at 2.92 Å"}, "lowest_mixture_of_other_formulas": [{"formula": "SnBr2", "space_group": "Pnma", "share_of_atoms": 0.667, "formation_energy_eV_per_atom": -0.832, "structure_is_from": "the Materials Project"}, {"formula": "HgBr2", "space_group": "Cmc2_1", "share_of_atoms": 0.333, "formation_energy_eV_per_atom": -0.542, "structure_is_from": "the Materials Project"}], "energy_above_that_mixture_meV_per_atom": 15}, "structure": {"cell": {"a": 14.71, "b": 4.245, "c": 8.816, "beta": 87.23}, "sites": [["Hg", "2a", 0, 0, 0], ["Sn", "4i", 0.3794, 0, 0.6316], ["Br", "4i", -0.0352, 0, 0.3009], ["Br", "4i", 0.2471, 0, 0.324], ["Br", "4i", 0.369, 0, 0.9476]], "relaxed_in": "r²SCAN+rVV10", "before_relaxation": {"source": "a calculated one from the Alexandria database", "space_group": "C2/m", "cell": {"a": 16.232, "b": 4.348, "c": 9.701, "beta": 99.23}, "sites": [["Hg", "2a", 0, 0, 0], ["Sn", "4i", 0.3494, 0, 0.6707], ["Br", "4i", 0.0065, 0, 0.2776], ["Br", "4i", 0.2698, 0, 0.324], ["Br", "4i", 0.3698, 0, 0.9619]]}}, "notes_on_the_results": {"notes": ["DFT reaches this structure both by itself and after a learned potential has taken the relaxation's first steps. No distortion of lower symmetry was looked for, except any that an order of spins or orbitals brings, so the crystal may be unstable against one.", "The crystal's relaxation moved far from the starting structure.", "Through its 6 Br, Hg shares edges with 2 Hg and 4 Sn. Through its 6 Br, Sn shares edges with 2 Hg and 4 Sn.", "The strongest bonds, judged by their lengths, form chains, and the shortest contact between those is Sn–Br at 3.41 Å.", "The formation energy is relative to solid Hg, grey Sn and solid Br₂.", "No moments survive from a start with parallel spins.", "The band gap is indirect, from the zone-boundary point k = (1, 0, 0.5) to Γ. The least direct gap lies at a point near k = (0.83, 0, 0). Here k is in the reciprocal axes of the conventional cell."]}, "run_times": {"relaxation_and_ground_state": ["The learned potential PET-MAD, first guess at the structure, which DFT may not use (9 atoms): 12 s on 4 vCPUs (AMD EPYC).", "Our DFT code, r²SCAN+rVV10 single point, 3 runs (9 atoms): from 14 s (24 k-points) to 31 s (36 k-points, spin-polarised) on 4 vCPUs (Intel Xeon), summing to 62 s.", "Our DFT code, r²SCAN+rVV10 relaxation, 2 runs (9 atoms): 6 s (144 k-points, 2 steps) and 15 s (36 k-points, 11 steps) on 16 vCPUs.", "Our DFT code, r²SCAN+rVV10 relaxation, 3 runs (9 atoms): from 16 s (24 k-points, 2 steps) to 42 s (25 k-points, 11 steps) on 4 vCPUs (Intel Xeon), summing to 78 s.", "Our DFT code, r²SCAN+rVV10 single point with band energies (9 atoms, 40 k-points, bands at 86 k-points): 10 s on 16 vCPUs (Intel Xeon).", "Our DFT code, r²SCAN+rVV10 single point with band energies, 2 runs (9 atoms, 40 k-points): 16 s (bands at 15 k-points) and 16 s (bands at 11 k-points) on 4 vCPUs (Intel Xeon).", "Our DFT code, r²SCAN+rVV10+SOC single point with band energies (9 atoms, 24 k-points, bands at 13 k-points): 9 s on 16 vCPUs (Intel Xeon).", "Together these used 23 vCPU-minutes."]}}